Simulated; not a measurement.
{"formula": "Fe3Ir5", "space_group": "Cmmm", "property": "a calculation that gave no result", "of": {"calculation": "magnetocrystalline anisotropy", "settings": {"functional": "r2SCAN", "self-consistent": false}}, "method": {"name": "magnetocrystalline anisotropy, for the crystal as relaxed in r²SCAN", "program": "dft"}, "notes": ["The remaining notes are on the crystal's structure and ground state.", "r²SCAN puts the magnetic metals Cr, Fe and Co too low in energy beside many of their compounds, so one that has been made can seem unstable, most of all where that element is among its competing phases.", "r²SCAN can give a metal moments that are too large, or that the real one lacks, and can choose the wrong order."], "structure": {"cell": {"a": 7.229, "b": 7.791, "c": 3.857}, "sites": [["Fe", "2a", 0, 0, 0], ["Fe", "4j", 0, 0.2617, 0.5], ["Ir", "2b", 0.5, 0, 0], ["Ir", "4e", 0.25, 0.25, 0], ["Ir", "4h", 0.2377, 0, 0.5]], "relaxed_in": "r²SCAN", "starting_structure": "a calculated one from the Alexandria database"}, "ground_state": {"method": "r²SCAN", "program": "dft", "energy_above_hull_meV_per_atom": 42, "magnetic_order": "antiferromagnetic"}, "notes_on_the_results": {"notes": ["The anisotropy is not settled, since the spins' response to spin–orbit coupling comes out unstable. An unstable response may be the method's fault, or the calculated collinear order may be no minimum."]}, "run_times": {"this_calculation": ["r²SCAN single point with force-theorem magnetic anisotropy, stopped by an error, 3 runs (16 atoms, 192 k-points, spin-polarised): 84 s to 2.4 min each on 16 vCPUs (AMD EPYC), summing to 5.2 min."]}}